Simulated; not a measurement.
{"formula": "LaAg2In", "space_group": "P6_3/mmc", "property": "Bader charges", "method": {"name": "r²SCAN, with Bader's analysis of the density", "program": "our DFT code", "known_error": "In our tests on over 100 crystals, our DFT code's and VASP's mean charges of an element differed by 0.01 e in the median, and by about 0.3 e at most, in perchlorates, where our DFT code's match a calculation with all the electrons."}, "notes": ["A Bader charge is not an oxidation state: in a salt it's usually smaller, and in an alloy it also counts how the atoms share the space.", "Our own script averages the atoms' charges, and gives any maximum of the density on a bond between two like atoms of a non-metal or metalloid to those atoms.", "Electrons between the atoms, as in an electride, count as an atom's unless the density has a maximum there."], "caution": "The crystal's structure or ground state is in some doubt; see the notes after the results.", "structure": {"cell": {"a": 4.912, "c": 9.219}, "sites": [["La", "2c", "1/3", "2/3", 0.25], ["Ag", "4f", "1/3", "2/3", 0.5896], ["In", "2a", 0, 0, 0]], "relaxed_in": "r²SCAN", "starting_structure": "a calculated one from the Open Quantum Materials Database"}, "values": {"mean_charges_e": {"La": 1.49, "Ag": -0.68, "In": -0.12}, "mean_basin_volumes_Å3": {"La": 23.1, "Ag": 23.4, "In": 26.4}}, "ground_state": {"method": "r²SCAN", "program": "our DFT code", "energy_above_hull_meV_per_atom": 35, "magnetic_order": "none"}, "notes_on_the_results": {"notes": ["The remaining notes are on the crystal's structure and ground state.", "Another structure of this formula, a measured one (COD 1509645) in space group Fm-3m, lies 20 meV per atom below the crystal."]}, "run_times": {"this_property": ["Our DFT code, r²SCAN single point with Bader charges (8 atoms, 600 k-points): 36 s on 4 vCPUs (Intel Xeon)."]}}